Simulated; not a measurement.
{"formula": "BP", "space_group": "F-43m", "property": "the formation energy and the cohesive energy", "method": {"name": "the RPA on formation and cohesion, starting from the crystal as relaxed in r²SCAN", "program": "VASP 6.6.1", "as_run": ["VASP calculated the energy by the RPA, with exact exchange, on r²SCAN's orbitals, for the structure that r²SCAN relaxed, and moved no atom."], "by_quantity": ["formation energy, cohesive energy: RPA"], "in_general": "Exact exchange plus correlation in the random-phase approximation (RPA), on r²SCAN's orbitals, for the relaxed crystal, its elements and most free atoms, without vibrations. It takes metals and magnets. In our tests it missed 41 measured formation enthalpies by 0.05 eV per atom on average, and r²SCAN by 0.07. Twelve light insulators' cohesive energies were 0.1 to 0.4 eV per atom below the measurements in Goldzak et al. (2022). VASP gives the exchange and correlation energies. In a second check, our DFT code repeats them for the crystal and most elements, but no free atom. Our own scripts combine and extrapolate runs with several cutoffs, k-meshes, boxes and frozen cores.", "caveats": ["The error is judged from the changes with the k-mesh and from tests against a second program. The cohesive energy's error also has an allowance for the free atoms, which is largest, and partly a guess, for an open d shell. Both errors leave out the RPA's own error.", "The RPA's orbitals, r²SCAN's and not PBEsol's, were chosen here partly because they matched measured energies and volumes slightly better, in tests that may have included this crystal."]}, "notes": ["VASP calculated the energy by the RPA, with exact exchange, on r²SCAN's orbitals, for the structure that r²SCAN relaxed, and moved no atom.", "The error is judged from the changes with the k-mesh and from tests against a second program. The cohesive energy's error also has an allowance for the free atoms, which is largest, and partly a guess, for an open d shell. Both errors leave out the RPA's own error. Between two forms of one formula the elements cancel, which usually leaves an error of 0.01 to 0.025 eV per atom. The calculations went as far as 125 k-points for BP."], "values": {"formation_energy_by_the_RPA_in_eV_per_atom": -0.52, "cohesive_energy_by_the_RPA_in_eV_per_atom": 4.98}, "structure": {"cell": {"a": 4.537}, "sites": [["B", "4a", 0, 0, 0], ["P", "4c", 0.25, 0.25, 0.25]], "relaxed_in": "r²SCAN", "starting_structure": "a measured one from the Crystallography Open Database"}, "notes_on_the_results": {"notes": ["Formation energy by the RPA: −0.52 ± 0.03 eV per atom, from α-rhombohedral B (space group R-3m) and black P (space group Cmce), whose energies were found beforehand. Solid B and P are as r²SCAN+rVV10 relaxed them.", "r²SCAN itself gives a formation energy of −0.484 eV per atom.", "Cohesive energy by the RPA: 4.98 ± 0.05 eV per atom, from free atoms, without zero-point motion. For comparison, it gives 5.59 for α-rhombohedral B and 3.34 for black P, in eV per atom.", "r²SCAN itself gives a cohesive energy of 5.27 eV per atom."], "on_the_method": {"uncertainty_of_the_calculation": {"formation energy": "0.03 eV per atom", "cohesive energy": "0.05 eV per atom"}}}, "run_times": {"this_calculation": ["Choice of k-meshes: 1 s on 4 vCPUs (AMD EPYC).", "VASP, r²SCAN ground state, 5 runs (2 atoms): from 6 s (4×4×4 k-mesh) to 8 s (3×3×3 k-mesh) on 16 vCPUs (AMD EPYC), summing to 34 s.", "VASP, RPA@r²SCAN total energy with its ground state (2 atoms, 4×4×4 k-mesh, 400 eV cutoff, all bands, 267 eV response cutoff): 19 s on 16 vCPUs (AMD EPYC).", "VASP, RPA@r²SCAN total energy at reduced cutoffs with its ground state, 2 runs (2 atoms, 320 eV cutoff, bands to 220 eV, 150 eV response cutoff): 13 s (4×4×4 k-mesh) and 22 s (5×5×5 k-mesh) on 16 vCPUs (AMD EPYC).", "Together these used 24 vCPU-minutes."]}}